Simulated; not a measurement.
{"material": "amorphous Sb₂₁S₆₅Te₁₄", "family": "infrared chalcogenide glasses", "design": {"base": "S", "second": "Sb", "second_percent": 21, "third": "Te", "third_percent": 14, "fourth": null, "fourth_percent": 0}, "nominal_atomic_percent": {"S": 65.0, "Sb": 21.0, "Te": 14.0}, "method": "One cell of this glass. A learned potential (a NEP) made a melt of about 100 atoms at 1400 K. The DFT code then cooled it on r²SCAN+rVV10's own forces, from 1200 to 300 K at 14 K/ps under 0.3 GPa, at Γ, with large-core PAW datasets, a cutoff of 300 eV, a smearing of 0.15 eV, steps of 7 fs and a loose convergence of the electrons. It then relaxed the atoms and the volume at 0 K, with its usual datasets. One cell's values scatter about the glass's. The load was chosen to bring six trial glasses near their measured densities when a learned potential cooled them. So fast a quench leaves more disorder than a real glass has, and the composition may really crystallise or unmix. The DFT code calculated the cells in r²SCAN+rVV10 at Γ, without spin. A cell counts as relaxed if no force is over 0.15 eV/Å. A learned potential proposes how the ions follow a strain or a field, and directions in which it slides are pinned. That can leave one cell's modulus a fifth too high. The moduli are Voigt's averages, an upper bound. Neighbours are counted within 0.4 Å of the sum of their covalent radii but not across four-membered rings, and their means are over the atoms. The mean bond length averages each kind of bond's median. The formation energy is from the elements' crystals, in the same build and at the same cutoff but on their own k-meshes, with no correction. The electrons' responses are plain r²SCAN's. ε∞ and the Born charges are by perturbation theory, on a shifted 2×2×2 mesh. The spectrum is the DFT code's, of independent electrons on a 2×2×2 mesh, with the empty bands raised by HSE06's shift. Tauc's line is fitted where α is 100,000 to 400,000 per cm. The index is at 1550 nm, from that spectrum alone. The index leaves out the defects' absorption, below the Tauc gap or under 0.25 eV in r²SCAN. From that cut up to the foot of the range of Tauc's fit, or to 0.2 eV above the cut if that is higher, ε₂ is capped by a curve of Tauc's form, (1 − cut/E)², which is scaled to meet the spectrum there, so that ε₂ falls to zero with no step. That shape is a choice. The cut, and the share of ε₂ that the cap keeps, are the whole glass's. A nearly gapless cell's index can be a fifth from the others'. In plain r²SCAN this cell's gap is 1.16 eV at Γ, but 1.06 eV on the spectrum's mesh, so a gap at Γ overstates its band gap.", "check_against_measurements": "None of these values has been checked against measurements.", "atoms_in_the_cell": {"S": 67, "Sb": 22, "Te": 14}, "density_g_per_cm3": 3.647, "youngs_modulus_gpa": null, "mean_coordination": 2.272, "mean_bond_length_angstrom": 2.411, "formation_energy_ev_per_atom": -0.056, "static_dielectric_constant": 14.103, "refractive_index": 2.654, "tauc_gap_ev": 1.533, "bulk_modulus_gpa": null, "shear_modulus_gpa": null, "electronic_dielectric_constant": 7.283, "hse06_gap_between_levels_at_gamma_ev": 1.597, "failures": [], "structure_relaxed_by_dft": {"cubic_cell_side_angstrom": 14.44, "positions_angstrom": {"S": [[7.178, 3.629, 6.868], [13.671, 11.887, 7.371], [11.548, 8.254, 3.674], [3.775, 12.027, 11.803], [4.969, 10.317, 8.867], [8.739, 9.489, 2.419], [1.976, 6.22, 13.758], [10.96, 9.956, 10.156], [6.494, 0.049, 1.661], [9.584, 2.627, 12.534], [10.645, 1.883, 1.514], [14.363, 12.607, 3.428], [10.733, 5.749, 6.737], [6.202, 0.892, 9.367], [2.514, 11.153, 6.399], [2.446, 0.565, 5.913], [7.202, 12.783, 2.575], [11.825, 1.017, 0.071], [8.095, 3.569, 11.458], [4.163, 5.325, 5.836], [0.42, 0.459, 5.633], [1.948, 4.517, 8.843], [6.608, 7.413, 6.801], [8.358, 5.611, 11.535], [12.773, 5.008, 3.679], [5.47, 0.486, 4.837], [11.326, 9.901, 14.247], [12.531, 2.66, 6.776], [12.943, 10.03, 10.674], [7.612, 0.369, 14.386], [8.331, 2.287, 3.815], [4.174, 3.882, 11.814], [3.073, 9.419, 2.153], [3.931, 6.188, 2.062], [2.551, 12.079, 0.699], [6.24, 6.743, 8.733], [11.85, 1.131, 10.509], [0.228, 3.355, 0.837], [9.634, 13.09, 12.053], [4.929, 7.841, 11.653], [9.339, 11.41, 5.215], [7.098, 5.608, 3.597], [14.36, 1.697, 4.052], [9.373, 6.268, 9.835], [2.074, 2.756, 0.115], [8.368, 8.412, 6.649], [0.402, 9.319, 14.437], [11.342, 6.625, 10.299], [1.616, 5.921, 10.279], [12.659, 6.52, 0.34], [9.044, 14.007, 8.559], [11.441, 9.147, 6.943], [2.364, 7.523, 2.354], [1.557, 9.098, 11.33], [10.193, 0.224, 6.966], [10.635, 10.547, 8.189], [4.518, 0.153, 8.512], [5.75, 10.524, 5.179], [9.268, 6.429, 0.839], [2.952, 1.344, 9.243], [0.516, 8.224, 7.747], [10.049, 2.934, 4.686], [8.187, 8.813, 13.012], [6.383, 0.351, 11.355], [6.883, 14.014, 5.981], [2.956, 0.486, 2.37], [10.898, 12.553, 1.986]], "Sb": [[5.141, 7.025, 4.029], [7.094, 7.106, 14.342], [8.81, 13.642, 4.36], [3.123, 7.936, 9.924], [10.581, 5.981, 4.226], [13.042, 5.046, 7.145], [0.033, 7.471, 12.894], [3.508, 13.459, 4.264], [6.55, 8.797, 10.105], [9.319, 11.114, 0.641], [1.122, 10.6, 8.305], [4.172, 3.496, 9.404], [2.781, 9.867, 14.032], [1.804, 4.209, 12.366], [7.575, 10.88, 6.799], [4.204, 9.355, 6.671], [10.976, 13.314, 9.979], [10.024, 2.745, 7.222], [10.527, 7.648, 13.544], [0.469, 0.206, 2.15], [13.449, 7.165, 2.603], [8.573, 2.622, 0.368]], "Te": [[12.533, 4.574, 9.92], [1.827, 5.253, 5.211], [6.446, 9.096, 1.883], [13.063, 11.401, 1.739], [12.927, 10.568, 5.53], [7.362, 12.571, 11.469], [13.498, 12.02, 12.031], [6.307, 3.57, 4.76], [12.988, 2.908, 13.552], [1.301, 0.696, 12.757], [1.064, 7.895, 5.369], [0.84, 13.481, 10.479], [13.682, 1.035, 8.972], [3.652, 13.525, 13.525]]}}, "notes_on_the_results": {"why_null": "Values of youngs_modulus_gpa, bulk_modulus_gpa and shear_modulus_gpa that aren't known to be sound are left out."}, "run_times": ["melt and quench on a learned NEP in LAMMPS, and an anneal on PET-MAD-S 1.6, of which only 4 hot melts are used here, 6 runs (97 to 103 atoms): 727 to 1,325 s each on 4 vCPUs (AMD EPYC, Intel Xeon).", "r²SCAN+rVV10 dynamics in the DFT code, for one of a quench's four stages, 16 runs (97 to 103 atoms): 248 to 466 s each on one H100.", "r²SCAN+rVV10 relaxation, 4 runs (97 to 103 atoms): 69 to 99 s each on 8 vCPUs (AMD EPYC).", "r²SCAN optical spectrum and HSE06 levels in the DFT code, 4 runs (97 to 103 atoms): 75 to 290 s each on 16 vCPUs (AMD EPYC, Intel Xeon).", "r²SCAN+rVV10 elastic constants in the DFT code, with the ions' moves proposed by the learned potential PET-MAD-S 1.6, 4 runs (97 to 103 atoms): 151 to 318 s each on 16 vCPUs (AMD EPYC, Intel Xeon).", "r²SCAN response to a field in the DFT code, 4 runs (97 to 103 atoms): 16 to 18 s each on one H100.", "r²SCAN+rVV10 force constants in the DFT code, along moves proposed by the learned potential PET-MAD-S 1.6, 4 runs (97 to 103 atoms): 121 to 187 s each on 16 vCPUs (AMD EPYC, Intel Xeon)."]}